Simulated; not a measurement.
{"formula": "Nb3AsS3", "space_group": "P6_3/m", "property": "relaxed structure and formation energy", "method": {"name": "r²SCAN", "program": "dft", "known_error": "On compounds other than oxides and halides in our tests, it missed measured formation enthalpies by 0.06 eV per atom and volumes by 1.6% on average. Its competing phases and elements may have used any of our builds. Put on one zero, their energies agreed within 0.13 meV per atom in nine of ten, but about one magnetic run in fifty ended in another state."}, "notes": ["A learned potential took the relaxation's first steps, and DFT finished it. No distortion of lower symmetry was looked for, except any that an order of spins or orbitals brings, so the crystal may be unstable against one.", "The hull is built from a list of measured and predicted phases of these elements, in the same method. Most of those were relaxed by a learned potential and then loosely by DFT, which in a few left the potential's cell as it was.", "In our tests the cohesive energies of 22 transition metals missed by 0.4 eV per atom on average, and a compound carries its elements' errors in proportion.", "The states at the Fermi level are averaged over about 0.1 eV.", "Our list of phases has no other structure of this formula, so none was compared."], "structure": {"cell": {"a": 9.645, "c": 3.526}, "sites": [["Nb", "6h", 0.4837, 0.1143, 0.25], ["As", "2c", "1/3", "2/3", 0.25], ["S", "6h", 0.3481, 0.2933, 0.25]], "relaxed_in": "r²SCAN", "before_relaxation": {"source": "a guess, made by putting other elements into another crystal's structure, and relaxing or resizing it with learned potentials", "space_group": "P6_3/m", "cell": {"a": 9.758, "c": 3.445}, "sites": [["Nb", "6h", 0.4824, 0.1111, 0.25], ["As", "2c", "1/3", "2/3", 0.25], ["S", "6h", 0.353, 0.2907, 0.25]]}}, "values": {"formation_energy_eV_per_atom": -1.129, "energy_above_hull_meV_per_atom": 55, "cohesive_energy_eV_per_atom": 5.56, "band_gap_eV": 0.0, "states_at_fermi_level_per_eV_per_atom": 0.32, "unenhanced_sommerfeld_coefficient_mJ_per_K2_per_mol_of_atoms": 0.75, "density_g_per_cm3": 5.26, "volume_Å3_per_atom": 20.29, "magnetic_order": "none", "dimensions_of_bonding": 3, "is_polar": false, "nearest_neighbours_Å": {"Nb–S": 2.48, "Nb–As": 2.64}, "neighbours": {"Nb": "4 S (2 at 2.48, 1 at 2.49 and 1 at 2.64 Å), 2 As at 2.64 Å and 2 Nb at 2.96 Å [NbS₄As₂ octahedron, angles 80 to 107°]", "As": "6 Nb at 2.64 Å", "S": "4 Nb (2 at 2.48, 1 at 2.49 and 1 at 2.64 Å)"}, "lowest_mixture_of_other_formulas": [{"formula": "Nb2S3", "space_group": "P6_322", "share_of_atoms": 0.714, "formation_energy_eV_per_atom": -1.341, "structure_is_from": "our own calculations"}, {"formula": "NbAs", "space_group": "I4_1md", "share_of_atoms": 0.286, "formation_energy_eV_per_atom": -0.792, "structure_is_from": "the Materials Project"}], "energy_above_that_mixture_meV_per_atom": 55}, "notes_on_the_results": {"notes": ["Through its 2 As and 4 S, Nb shares faces with 2 Nb, edges with 4 Nb, and corners with 8 Nb (Nb–S/As–Nb 127 to 136°).", "The formation energy is relative to bcc Nb, black As (not its usual form) and orthorhombic S₈.", "The relaxed crystal is itself among the listed phases, one built by analogy with a form of Nb₃AsTe₃.", "No lower state came from starting with parallel spins."]}, "run_times": {"relaxation_and_ground_state": ["The learned potential PET-MAD, first guess at the structure, which DFT may not use (14 atoms): 10 s on 4 vCPUs (Intel Xeon).", "r²SCAN single point, 5 runs (14 atoms): from 9 s (160 k-points, light settings) to 23 s (350 k-points) on 4 vCPUs (AMD EPYC), summing to 87 s.", "r²SCAN relaxation (14 atoms, 176 k-points, 6 steps): 11 s on 16 vCPUs (AMD EPYC).", "r²SCAN single point with band energies (14 atoms, 176 k-points, bands at 122 k-points): 13 s on 16 vCPUs (AMD EPYC).", "Together these used 13 vCPU-minutes."]}}